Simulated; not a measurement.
{"step": "CH3CH2CH2CH3* → CH3CH2CH2CH2* + H*", "face": "Rh(111)", "about": "Part of a network of reactions for the thermal atomic layer deposition of Rh on itself. The slab was cut from the crystal at rev-vdW-DF2's lattice (a = 3.811 Å), and is 6.6 Å thick, with its lowest 50% of atoms held. In rev-vdW-DF2's tests of this slab with Cl, CO and an adatom, a finer k-mesh than the energies' moved an energy of adsorption by up to 0.01 eV (0.6%), a wider cell (where the site was the same) by 0.04 eV (2.1%), and more held layers by 0.06 eV (3.0%), where the percentages are of those energies' mean size. The clean slab has no moment in rev-vdW-DF2, but r²SCAN+rVV10 has a magnetic state that is 3 meV an atom lower, which isn't used.", "method": "Plane-wave PAW DFT in our DFT code. rev-vdW-DF2 made the structures and vibrations, from starts that learned potentials proposed, and r²SCAN+rVV10, optB88-vdW and RPBE are single points on those structures. optB88-vdW is close kin to rev-vdW-DF2, so their agreement shows little, and RPBE has no dispersion, so it binds large fragments too weakly. A star marks what is adsorbed. Each fragment is alone in its cell on a clean face, where a film that grows is crowded and rough. Energies are electronic, with no zero-point energy unless they say so. The slab is Rh64, with its lowest 32 atoms held, in a cell of 1.01 nm² by 25 Å, with a dipole correction. Its k-mesh is 2×2 shifted for structures and 3×3 shifted for energies, which are extrapolated from a Gaussian smearing of 0.2 eV. Each energy had a search for lower electronic states. rev-vdW-DF2's also tested for a magnet, and the other methods have spin only where it found one. Wavenumbers are with the slab held still, so by the reduced mass the stretch of a bond to one of its atoms is too low, by up to about half where that atom is much the lighter. Reactants and products are each at their lowest found, and apart, from runs that aren't among those timed here. Free molecules and solids were relaxed in rev-vdW-DF2 too, in cells and meshes of their own, and each method has one cutoff for them and the slab. Atoms count as bonded within 1.22 times the sum of their covalent radii plus 0.1 Å, and hollows of different stacking aren't told apart.", "search": "The learned potential PET-MAD began 18 scans and 40 guesses with the bonds half made, and refined the lowest, which it also tried at 24 other places. Another learned potential climbed from 32 copies of the lowest tops. DFT tried 4 of the lowest paths, and a lower one may exist. Moves between sites and conformers are taken to be faster than the step. One calculator jumped between all these structures, which is the likely cause of any warning on its trajectory's energy.", "known_errors": ["Against 15 barriers of small molecules on Ru, Rh, Ir and NiAl, derived from measurements (three are those of functionals that match molecular beams, one of them RPBE), the mean absolute error was 0.41 eV (46% of the mean size) in rev-vdW-DF2, 0.50 (55%) in r²SCAN+rVV10, 0.35 (39%) in optB88-vdW and 0.16 (18%) in RPBE. On average rev-vdW-DF2 put the 7 from the gas 0.56 eV (77%) too low, the 5 splittings on the surface 0.29 eV (31%) too low and the 3 recombinations 0.28 eV (22%) too high. In rev-vdW-DF2, 29 differences between them of over 0.2 eV (0.87 on average) were 58% off, and 86% had the right sign. So rev-vdW-DF2 missed our pass mark (0.2 eV and 25%, with differences under 50% off and 85% right in sign). RPBE met it. Trends between faces are barely tested. No measured case had a halogen, a precursor or a large ligand, or was on Mo or a silicide.", "A random 162 steps were searched again on PET-MAD alone, about three times as hard and from another seed. In rev-vdW-DF2 its top was over 0.1 eV lower (about 14% of a typical barrier) in 24, and that much higher in 11. Only 10 of the lower ones were converged saddles that lead to the products, and those were at most 0.5 eV lower.", "As a test of the program alone, VASP made r²SCAN+rVV10 single points on the same structures for 1099 steps of smaller fragments without spin. Its barriers differed from our DFT code's by a mean 0.004 eV (0.6% of their mean size), and by at most 0.03."], "outcome": "The top is a saddle that was converged on DFT's forces, with a negative curvature along its mode. DFT relaxations from its two sides gave the structures before and after it. Those could stop at 0.05 eV/Å, so either may be a shelf and no true minimum.", "top_above_the_reactants_eV": {"rev-vdW-DF2": 0.63, "r²SCAN+rVV10": 0.62, "optB88-vdW": 0.74, "RPBE": 0.84, "range": "0.22 eV, 31% of their mean size (0.12 eV without RPBE)"}, "top_above_the_free_molecule_eV": {"rev-vdW-DF2": 0.07, "r²SCAN+rVV10": -0.13, "optB88-vdW": 0.08, "RPBE": 1.22, "range": "1.35 eV, 360% of their mean size (0.21 eV without RPBE)", "signs": "differ"}, "reaction_energy_eV": {"rev-vdW-DF2": 0.05, "r²SCAN+rVV10": -0.04, "optB88-vdW": 0.15, "RPBE": 0.37, "range": "0.41 eV, 269% of their mean size (0.19 eV without RPBE)", "signs": "differ"}, "rates": {"about": "By transition-state theory, at kT/h over the highest in free energy of the top and the two sides, with no tunnelling, diffusion or count of equivalent paths. Where two fragments meet, a constant is per site, and is to be multiplied by both coverages. The adsorbate's atoms vibrate harmonically on a rigid slab, with imaginary modes and those under 50 cm⁻¹ raised to that, which understates the entropy of what is loosely bound.", "°C": [200, 300, 400], "forward": {"rev-vdW-DF2_zero_point_change_to_the_top_eV": -0.14, "rev-vdW-DF2_prefactor_over_the_top_at_300_°C_per_s": "1.3e+12", "log10_rate_constant_per_s": {"rev-vdW-DF2": [6.8, 7.8, 8.5], "r²SCAN+rVV10": [7.0, 7.9, 8.6], "optB88-vdW": [5.7, 6.8, 7.7], "RPBE": [4.6, 6.0, 6.9], "range": [2.4, 1.9, 1.7], "range_without_RPBE": [1.3, 1.1, 0.9]}}, "backward": {"rev-vdW-DF2_zero_point_change_to_the_top_eV": 0.01, "rev-vdW-DF2_prefactor_over_the_top_at_300_°C_per_s": "1.8e+13", "log10_rate_constant_per_s": {"rev-vdW-DF2": [6.9, 8.0, 8.9], "r²SCAN+rVV10": [6.1, 7.4, 8.3], "optB88-vdW": [6.8, 8.0, 8.8], "RPBE": [8.0, 9.0, 9.7], "range": [1.9, 1.6, 1.4], "range_without_RPBE": [0.8, 0.6, 0.6]}}, "from_the_gas": {"about": "Of an ideal gas that is trapped at every collision, and then either leaves or takes this step, on 15 sites a nm².", "collisions_per_site_and_s_at_10_Pa": [11000.0, 9600.0, 8900.0], "log10_chance_per_collision": {"rev-vdW-DF2": [-3.0, -3.0, -3.0], "r²SCAN+rVV10": [-0.9, -1.2, -1.5], "optB88-vdW": [-3.1, -3.1, -3.1], "RPBE": [-15.3, -13.1, -11.6], "range": [14.4, 11.9, 10.1], "range_without_RPBE": [2.2, 1.9, 1.6]}}}, "in_rev-vdW-DF2": {"apart": {"CH3CH2CH2CH3*": "no bond to the slab", "CH3CH2CH2CH2*": "C to 1 Rh", "H*": "H to 3 Rh"}, "along_the_path": {"before": {"eV_against_the_top_on_the_structures_mesh": -0.61, "parting_C11–H13_Å": 1.12, "bonded": "no bond to the slab"}, "top": {"eV_against_the_top_on_the_structures_mesh": 0.0, "parting_C11–H13_Å": 1.56, "bonded": "C to 1 Rh; H to 1 Rh"}, "after": {"eV_against_the_top_on_the_structures_mesh": -0.44, "parting_C11–H13_Å": 2.58, "bonded": "H to 1 Rh; C to 1 Rh; H to 3 Rh"}}, "at_the_top": {"bonds_to_the_slab_Å": {"C11–Rh(s)": [2.24], "H13–Rh(s)": [1.65]}, "own_bonds_Å": {"C1–C5": 1.52, "C5–C8": 1.52, "C8–C11": 1.52}, "bader_charge_e": 0.01, "bader_charges_e": {"C1": 0.03, "C5": 0.04, "C8": 0.05, "C11": -0.13}, "work_function_eV": {"clean": 5.43, "with_it": 4.67}, "d_band_centre_of_the_bonded_atoms_when_clean_eV": -1.77, "largest_move_of_a_slab_atom_Å": 0.15, "wavenumbers_cm-1": "912i 24 57 87 93 142 196 243 261 342 417 472 666 709 827 854 970 995 1025 1058 1123 1156 1201 1236 1266 1325 1360 1373 1387 1395 1437 1438 1719 2647 2776 2882 2911 2932 2936 2974 2978 3009", "structure_Å": "C1 0.00 0.00 3.66; H2 0.52 0.04 4.63; H3 -0.91 -0.60 3.78; H4 0.66 -0.53 2.95; C5 -0.31 1.40 3.15; H6 -1.04 1.91 3.81; H7 -0.84 1.30 2.16; C8 0.92 2.27 2.98; H9 1.40 2.41 3.97; H10 1.68 1.73 2.37; C11 0.66 3.65 2.39; H12 -0.10 4.20 2.96; H13 -0.50 3.58 1.35; H14 1.56 4.28 2.37; Rh(s) 0.63 3.68 0.15"}}, "notes": ["In RPBE the reactant lies above the free molecule at this structure, so that method's rates here mean little.", "No barrier was sought between the gas and its adsorbed state."], "run_times": ["a search for a fragment's poses with the learned potential PET-MAD (78 atoms): 225 s on 16 vCPUs (AMD EPYC).", "a search for a step's saddles with the learned potential PET-MAD (78 atoms): 564 s on 16 vCPUs (AMD EPYC).", "rev-vdW-DF2 search for a saddle and its ends in our DFT code, with the learned potential PET-MAD choosing the steps, 2 runs (78 atoms): 338 to 643 s each on 16 vCPUs (AMD EPYC).", "rev-vdW-DF2 relaxation of a slab in our DFT code (64 atoms): 27 s on 16 vCPUs (AMD EPYC).", "rev-vdW-DF2 single point on a slab in our DFT code, with a search for lower electronic states, 3 runs (64 to 78 atoms): 18 to 382 s each on 16 vCPUs (AMD EPYC).", "r²SCAN+rVV10 single point on a slab in our DFT code, with a search for lower electronic states, 2 runs (64 to 78 atoms): 101 to 136 s each on 16 vCPUs (AMD EPYC).", "optB88-vdW single point on a slab in our DFT code, with a search for lower electronic states, 2 runs (64 to 78 atoms): 40 to 64 s each on 16 vCPUs (AMD EPYC).", "RPBE single point on a slab in our DFT code, with a search for lower electronic states, 2 runs (64 to 78 atoms): 29 to 40 s each on 16 vCPUs (AMD EPYC).", "searches for saddles and their ends with a learned potential, and not DFT (78 atoms): 24 s on one shared H100.", "rev-vdW-DF2 force constants of an adsorbate by finite differences in our DFT code, 3 runs (78 atoms): 381 to 562 s each on 16 vCPUs (AMD EPYC)."]}